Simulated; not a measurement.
{"formula": "Ba(SCN)Cl", "space_group": "P2_1/m", "property": "dielectric response", "method": {"name": "r²SCAN perturbation theory, at 0 K", "program": "dft", "known_error": "In our tests against measurements, in r²SCAN, electronic permittivities of main-group and closed-shell compounds were typically 4% too high (65 crystals), and static ones under 20 were 4% off (85, mostly measured at room temperature)."}, "notes": ["The indices and the reflectance, at normal incidence, hold well below the gap and above the vibrations, and the polarisability is by Clausius and Mossotti's relation. A single permittivity is a mean over directions, and the single index and the reflectance follow from the mean electronic permittivity. The principal indices are listed lowest first, and the birefringence is their spread.", "Tensors have x along a and y in the plane of a and b, and a Born tensor is that of the atom at its site's listed position, with a row for each direction of the field.", "The listed frequencies are harmonic, at Γ and transverse, with each degenerate set given once. Stability away from Γ wasn't calculated.", "The remaining notes are on the crystal's structure and ground state.", "The gap in r²SCAN is typically 20 to 30% too narrow, by our tests."], "values": {"static_permittivity": 7.09, "electronic_permittivity": 3.22, "ionic_permittivity": 3.87, "refractive_index": 1.79, "principal_refractive_indices": [1.688, 1.691, 1.989], "birefringence": 0.301, "reflectance_below_the_gap": 0.081, "electronic_polarisability_Å3_per_formula_unit": 12.0, "static_permittivity_tensor": [[8.5, 0, -0.42], [0, 6.19, 0], [-0.42, 0, 6.57]], "electronic_permittivity_tensor": [[3.87, 0, -0.29], [0, 2.86, 0], [-0.29, 0, 2.93]], "born_charges_e": [{"site": "Ba", "mean": 2.73, "tensor": [[2.92, 0, -0.19], [0, 2.73, 0], [-0.09, 0, 2.53]]}, {"site": "C", "mean": 0.9, "tensor": [[2.8, 0, -0.75], [0, -0.2, 0], [-0.78, 0, 0.09]]}, {"site": "N", "mean": -1.45, "tensor": [[-2.66, 0, 0.68], [0, -0.93, 0], [0.6, 0, -0.77]]}, {"site": "S", "mean": -0.89, "tensor": [[-1.64, 0, 0.13], [0, -0.41, 0], [0.25, 0, -0.63]]}, {"site": "Cl", "mean": -1.28, "tensor": [[-1.43, 0, 0.14], [0, -1.18, 0], [0.03, 0, -1.23]]}], "infrared_active_frequencies_cm-1": [99, 109, 114, 129, 129, 149, 179, 180, 480, 487, 800, 2113], "permittivity_that_each_adds": [0.62, 0.12, 0.82, 0.96, 0.74, 0.25, 0.25, 0.06, 0.0, 0.01, 0.0, 0.04], "other_optical_frequencies_cm-1": [61, 62, 88, 116, 119, 126, 141, 144, 146, 171, 178, 488, 500, 801, 2107], "highest_polar_longitudinal_frequency_cm-1": 2147}, "structure": {"cell": {"a": 5.885, "b": 4.647, "c": 8.723, "beta": 99.24}, "sites": [["Ba", "2e", 0.2101, 0.25, 0.3007], ["C", "2e", 0.3965, 0.25, 0.8461], ["N", "2e", 0.5806, 0.25, 0.8102], ["S", "2e", 0.1413, 0.25, 0.8959], ["Cl", "2e", 0.7472, 0.25, 0.4494]], "relaxed_in": "r²SCAN", "starting_structure": "a measured one from the Crystallography Open Database"}, "ground_state": {"method": "r²SCAN", "program": "dft", "energy_above_hull_meV_per_atom": 80, "magnetic_order": "none"}, "notes_on_the_results": {"notes": ["Of the 3.87 that the ions add to the mean permittivity, 0.96 comes from the vibration at 129 cm⁻¹ (kinetic energy 68% Cl and 24% Ba), 0.82 from that at 114 cm⁻¹ (35% S, 30% Ba, 13% C, 12% N and 10% Cl) and 0.74 from that at 129 cm⁻¹ (75% Cl and 24% Ba). The lowest vibration that adds 0.1 or more is at 99 cm⁻¹ (30% S, 26% N, 19% Ba and 17% C), and adds 0.62. The polar vibrations' mean frequency, weighted by what each adds and taken over inverse squares, is 122 cm⁻¹.", "The lowest optical vibration's kinetic energy is 81% Ba, and the highest one's 61% C and 38% N.", "The structure's symmetry forbids piezoelectricity."]}, "run_times": {"this_property": ["r²SCAN DFPT Γ-point phonons, permittivity and Born charges with their ground state (10 atoms, 36 k-points, further k-points of its own for the field's response): 21 s on 16 vCPUs (Intel Xeon)."]}}